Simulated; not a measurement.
{"formula": "Cs2TlRuCl6", "space_group": "Fm-3m", "property": "band gap", "method": {"name": "HSE06, without phonons or spin–orbit coupling", "program": "dft", "known_error": "In our one test on a magnet of a 4d or 5d metal HSE06's gap was about 2 eV wider than the measured one, and in 44 magnetic insulators of 3d metals it missed by 0.7 eV on average."}, "notes": ["The least direct gap is taken within one spin.", "Spin–orbit coupling, which is left out, may narrow this gap.", "In our tests on 202 insulators with thallium, it took 0.15 eV off the gap in the median, and up to 1.0.", "An atomic sphere holds only a third to three quarters of a 4d or 5d ion's spin.", "The remaining notes are on the crystal's structure and ground state.", "The magnetic orders were compared without spin–orbit coupling, which is strong on Ru, and can change which is lowest.", "r²SCAN+rVV10 can choose the wrong magnetic order, or give one to a crystal that really has none."], "caution": "The crystal's structure or ground state is in some doubt; see the notes after the results.", "structure": {"cell": {"a": 10.641}, "sites": [["Cs", "8c", 0.25, 0.25, 0.25], ["Tl", "4a", 0, 0, 0], ["Ru", "4b", 0.5, 0.5, 0.5], ["Cl", "24e", 0.2773, 0, 0]], "relaxed_in": "r²SCAN+rVV10", "starting_structure": "a calculated one from the Open Quantum Materials Database"}, "values": {"band_gap_eV": 2.08, "gap_type": "indirect", "valence_top_at": "X", "conduction_bottom_at": "L", "least_direct_gap_eV": 2.22, "least_direct_gap_at": "L", "band_gap_with_spin_orbit_eV": null, "sizes_of_the_largest_moments_within_atomic_spheres_μB": {"Ru": 0.77}}, "ground_state": {"method": "r²SCAN+rVV10", "program": "dft", "energy_above_hull_meV_per_atom": 18, "band_gap_eV": 0.57, "band_gap_with_spin_orbit_eV": 0.56, "magnetic_order": "ferromagnetic", "kind_of_order_is_decided_in_this_method": false}, "notes_on_the_results": {"notes": ["Both edges belong to the minority spin.", "HSE06 with spin–orbit coupling isn't set up here for magnets. The change that the coupling makes in r²SCAN+rVV10 would leave a gap of 2.06 eV, but what it does to this partly filled shell there needn't hold in HSE06.", "The remaining notes are on the crystal's structure and ground state.", "The crystal's relaxation began in space group R-3 with 10 atoms in the primitive cell, and ended within 0.03 Å of the higher symmetry of space group Fm-3m.", "The magnetic order is undecided, since the lowest states are too close to rank with confidence. The spins lie 7.5 Å or more apart and hardly couple, so they would be paramagnetic at all but the lowest temperatures."]}, "run_times": {"this_property": ["HSE06 single point with band energies (10 atoms, 3×3×3 k-mesh, bands at 3 k-points, spin-polarised): 31 s on 16 vCPUs (Intel Xeon)."]}}